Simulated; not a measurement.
{"property": "formation energy and charge levels of a defect in a 2D semiconductor or insulator", "host": "monolayer MoS₂ (2H) under 2% biaxial compression", "formula": "MoS2", "defect": "a vacancy on a site of Mo", "symbol": "v_Mo", "series": ["Atoms on a site of Mo, in monolayer MoS₂ under 2% biaxial compression, with what is put in changing", "v_Mo in monolayer MoS₂, with the biaxial strain changing"], "method": "Plane-wave PAW DFT in our DFT code, on a free-standing monolayer that repeats only in its plane, with no symmetry and no vibrations. r²SCAN+rVV10 made 97 rough relaxations in a cell of 48 sites at one k-point, from different sites, remade bonds, random moves and net spins, and from the lowest neutral shapes among 120 relaxations in the learned potential PET-MAD and in another. r²SCAN+rVV10 relaxed the lowest few at each charge in the main cell of 108 sites at Γ, and HSE06, which has no dispersion here, relaxed the lowest few of those, and each charge's shape at the next. r²SCAN+rVV10 also tried HSE06's lowest. rev-vdW-DF2 relaxed only r²SCAN+rVV10's lowest, or failing that HSE06's. Each of these three functionals has its own lattice, which is strained and held. Forces were brought under 0.025 eV/Å. The charges from −2 to +2 were tried. The screened hybrid is a single point on HSE06's structure. It is r²SCAN with a share of exact exchange that follows the sheet's calculated screening, from 6% at short range to 100% at long range. Spin–orbit coupling is only in the values that name it, which are single points with any moment along the normal. Each listed charge's lowest state in the main cell was tested by our DFT code's search for lower electronic states. A charged cell is corrected to a lone defect by our own form of the dielectric-slab correction (after Komsa and others, Phys. Rev. X 4, 031044), with r²SCAN+rVV10's static polarisabilities and the far atoms' potentials.", "lab_check_and_known_error": "This kind missed its lab check for levels, sites and ionisation energies, and passed it for the type of doping. The levels were measured by tunnelling in Mo and W dichalcogenides on substrates, while these sheets are free, and are themselves uncertain by 0.1 to 0.35 eV. With spin–orbit shifts added, HSE06's one-electron levels missed 21 measured depths by 0.30 eV on average (14% of the gap, against a mark of 10%), mostly by being shallower, and ordered 87% of clearly different pairs rightly. Its charge transition levels missed 12 by 0.29 eV (15%), the screened hybrid's by 0.27 (14%), and both ordered only 55% rightly. HSE06 had the measured type of doping in 24 of 26 cases, and the site, shape or spin in 10 of 14, some of them measured on thicker crystals, and two hosts' ionisation energies missed by 3% on average. Before doubtful measurements were set aside those were 25 of 29, 10 of 15 and, for three hosts, 6%. No formation energy was checked against a measurement. In r²SCAN+rVV10, and mostly in Mo and W dichalcogenides, a cell about twice as large moved formation energies and levels by 0.02 eV on average (under 1% of the mean energy or gap), though a shallow carrier's can move by 0.2. In that functional VASP repeated 49 formation energies to 0.02 eV on average (0.7% of their mean size), and 99 levels to under 0.01 eV (0.3% of the gap). In 59 cases from across this kind, a search with three times the starts found an HSE06 state that was over 0.1 eV lower (4% of a typical gap) at 10 of 195 charges, by up to 0.85 eV, though at none in a Mo or W dichalcogenide.", "definitions": "A defect counts as named while its guests stay near their sites and no other atom leaves its own by most of a bond. Other defects of the same atoms, such as swaps, weren't searched in full. Charge transition levels are thermodynamic, between the lowest shapes and spins found at each charge, and include the weakly screened energy of charging a sheet in vacuum. Of the band gaps, only the screened hybrid's and G₀W₀'s have that energy too, so a level just beyond another method's edge (a negative depth) can be inside a free sheet's gap. The screened hybrid's depths can be a few tenths of an eV too large, as its gap is mostly wider than G₀W₀'s and lacks spin–orbit coupling. A substrate or a dielectric would narrow the gap, and make donors and acceptors shallower. A carrier spreads over the cell if its mean weight on the outer half of the atoms is over 60% of that on all. A charge that is only such a carrier isn't counted, and a method that doesn't hold a charge has no value for its levels. A defect that is positive at mid-gap acts as a donor, and one that is negative as an acceptor, while a neutral one may still be a deep trap. There two charges are given where a level lies within 0.1 eV, and a neutral defect's spread carrier counts as given up. The screening length is 2π times the in-plane polarisability. One-electron levels are Kohn–Sham eigenvalues above that method's valence band, aligned by the far atoms with no charge correction. They're among the ten bands on either side of the last filled one, less those that spread over the cell. Without spin or spin–orbit coupling each holds two electrons. HSE06's solid reservoirs have r²SCAN+rVV10's cells, which are scaled to its own minimum unless they hold layers, chains or molecules. In a limit that is rich in one of the host's elements, the monolayer sets the other's, and no further compound is considered. A method in which the monolayer is unstable against its elements has no such limits. Heights count from the bent sheet, and nearest atoms are in Å from the defect's middle, with z along the normal. Moments are Hirshfeld's. A small v is a vacancy.", "notes": ["v_Mo(+1) has another spin within 0.05 eV in HSE06, so its spin is undecided.", "v_Mo(0) is counted, in r²SCAN+rVV10 and the runs that start from it, with another shape. There: A site of Mo is empty, and around it S–S is 3.02, 3.07, 3.09, 3.15 (×3), 3.17, 3.19 and 3.25 Å, against 3.11 and 3.15 Å in the perfect sheet.", "v_Mo(-1) is counted, in r²SCAN+rVV10 and the runs that start from it, with another shape. There: A site of Mo is empty, and around it S–S is 2.99, 3.12 (×2), 3.14, 3.16 (×2), 3.20 (×2) and 3.24 Å, against 3.11 and 3.15 Å in the perfect sheet.", "v_Mo(-2) is counted, in r²SCAN+rVV10 and the runs that start from it, with another shape. There: A site of Mo is empty, and around it S–S is 3.00 (×2), 3.12 (×2), 3.15, 3.19 (×2) and 3.21 (×2) Å, against 3.11 and 3.15 Å in the perfect sheet.", "In r²SCAN+rVV10 the level to the charge +2 lies well inside the valence band, and isn't listed."], "host_values": {"lattice_constants_Å": {"HSE06": [3.087], "r²SCAN+rVV10": [3.109], "rev-vdW-DF2": [3.107]}, "bonds_in_HSE06_Å": {"Mo–S": [2.37]}, "band_gap_eV": {"HSE06": 2.5, "screened hybrid": 3.01, "r²SCAN+rVV10": 2.03, "rev-vdW-DF2": 1.81, "r²SCAN+rVV10 with spin–orbit coupling": 1.92}, "valence_band_from_the_vacuum_eV": {"HSE06": -6.28, "screened hybrid": -6.58, "r²SCAN+rVV10": -6.1, "rev-vdW-DF2": -6.07, "r²SCAN+rVV10 with spin–orbit coupling": -6.03}, "static_screening_length_in_r²SCAN+rVV10_Å": 41.1, "formation_energy_eV_per_formula_unit": {"HSE06": -2.88, "r²SCAN+rVV10": -2.73, "rev-vdW-DF2": -2.64}}, "formation_energy_when_neutral_eV": {"caution": "Some of these results are doubtful; see the notes after them.", "from bcc Mo": {"HSE06": 8.22, "r²SCAN+rVV10": 7.55, "rev-vdW-DF2": 7.1}, "Mo-rich": {"HSE06": 8.22, "r²SCAN+rVV10": 7.55, "rev-vdW-DF2": 7.1}, "S-rich": {"HSE06": 5.34, "r²SCAN+rVV10": 4.82, "rev-vdW-DF2": 4.46}, "notes_on_the_results": {"caution": ["At the charge 0, r²SCAN+rVV10 has another shape or spin than HSE06, and rev-vdW-DF2 starts from that."]}}, "charge_with_the_Fermi_level_at_mid_gap": {"HSE06": "0 or -1", "screened hybrid": "0", "r²SCAN+rVV10": "0", "rev-vdW-DF2": "0"}, "charges_stable_within_the_gap": {"HSE06": [1, 0, -1, -2], "screened hybrid": [1, 0, -1, -2]}, "charge_transition_levels": [{"transition": "(+1/0)", "caution": "Some of these results are doubtful; see the notes after them.", "from_the_vacuum_eV": {"HSE06": -6.14, "screened hybrid": -5.98, "r²SCAN+rVV10": -6.08, "rev-vdW-DF2": -6.11, "r²SCAN+rVV10 with spin–orbit coupling": -6.08}, "above_the_valence_band_eV": {"HSE06": 0.15, "screened hybrid": 0.59, "r²SCAN+rVV10": 0.02, "rev-vdW-DF2": -0.05, "r²SCAN+rVV10 with spin–orbit coupling": -0.05}, "below_the_conduction_band_eV": {"HSE06": 2.35, "screened hybrid": 2.42, "r²SCAN+rVV10": 2.0, "rev-vdW-DF2": 1.86, "r²SCAN+rVV10 with spin–orbit coupling": 1.97}, "notes_on_the_results": {"caution": ["At the charge 0, r²SCAN+rVV10 has another shape or spin than HSE06, and rev-vdW-DF2 starts from that."]}}, {"transition": "(0/-1)", "from_the_vacuum_eV": {"HSE06": -4.98, "screened hybrid": -4.95, "r²SCAN+rVV10": -4.95, "rev-vdW-DF2": -4.93, "r²SCAN+rVV10 with spin–orbit coupling": -4.94}, "above_the_valence_band_eV": {"HSE06": 1.31, "screened hybrid": 1.63, "r²SCAN+rVV10": 1.16, "rev-vdW-DF2": 1.14, "r²SCAN+rVV10 with spin–orbit coupling": 1.09}, "below_the_conduction_band_eV": {"HSE06": 1.19, "screened hybrid": 1.38, "r²SCAN+rVV10": 0.87, "rev-vdW-DF2": 0.67, "r²SCAN+rVV10 with spin–orbit coupling": 0.84}, "notes_on_the_results": {"caution": ["At the charge 0, r²SCAN+rVV10 has another shape or spin than HSE06, and rev-vdW-DF2 starts from that. At the charge -1, r²SCAN+rVV10 has another shape or spin than HSE06, and rev-vdW-DF2 starts from that."]}}, {"transition": "(-1/-2)", "from_the_vacuum_eV": {"HSE06": -4.0, "screened hybrid": -4.01, "r²SCAN+rVV10": -3.98, "rev-vdW-DF2": -3.97, "r²SCAN+rVV10 with spin–orbit coupling": -3.98}, "above_the_valence_band_eV": {"HSE06": 2.28, "screened hybrid": 2.57, "r²SCAN+rVV10": 2.12, "rev-vdW-DF2": 2.1, "r²SCAN+rVV10 with spin–orbit coupling": 2.05}, "below_the_conduction_band_eV": {"HSE06": 0.22, "screened hybrid": 0.45, "r²SCAN+rVV10": -0.1, "rev-vdW-DF2": -0.29, "r²SCAN+rVV10 with spin–orbit coupling": -0.13}, "notes_on_the_results": {"caution": ["At the charge -1, r²SCAN+rVV10 has another shape or spin than HSE06, and rev-vdW-DF2 starts from that. At the charge -2, r²SCAN+rVV10 has another shape or spin than HSE06, and rev-vdW-DF2 starts from that."]}}], "agreement_of_the_methods": "HSE06, r²SCAN+rVV10 and rev-vdW-DF2 agree on the sign of the formation energy from the elements, and span 1.12 eV, or 14% of the largest. HSE06, screened hybrid, r²SCAN+rVV10 and rev-vdW-DF2 agree on its charge at mid-gap, though a level lies close to there. From the vacuum, the 4 functionals' (+1/0) levels span 0.16 eV, or 6% of HSE06's gap. From the vacuum, the 4 functionals' (0/-1) levels span 0.05 eV, or 2% of HSE06's gap. From the vacuum, the 4 functionals' (-1/-2) levels span 0.04 eV, or 2% of HSE06's gap.", "states": [{"charge": 1, "method": "HSE06", "net_spin_μB": 1, "structure": "A site of Mo is empty, and around it S–S is 2.86, 3.05 (×2), 3.08 (×3), 3.12 (×2) and 3.16 Å, against 3.09 and 3.14 Å in the perfect sheet.", "largest_moments_μB": ["S 0.43", "S 0.40", "S 0.25", "S -0.22", "S 0.14", "S 0.13", "Mo -0.07"], "one_electron_levels_in_the_gap_eV": {"HSE06": ["0.04: up, filled, 78% on S, 22% on Mo", "0.92: up, empty, 55% on Mo, 45% on S", "1.02: up, empty, 56% on Mo, 44% on S", "1.26: up, empty, 56% on Mo, 44% on S", "0.08: down, filled, 75% on S, 25% on Mo", "0.90: down, empty, 90% on S, 10% on Mo", "1.02: down, empty, 55% on S, 45% on Mo", "1.15: down, empty, 51% on Mo, 49% on S", "1.22: down, empty, 54% on Mo, 46% on S"], "r²SCAN+rVV10 with spin–orbit coupling": ["0.01: filled", "0.06: filled", "0.39: empty", "0.47: empty", "0.57 (×2): empty", "0.69: empty", "0.75 (×2): empty"]}, "charge_correction_eV": 0.75, "nearest_atoms": ["S 1.45 -0.81 1.42", "S 0.02 1.67 1.44", "S -1.51 -0.87 -1.45", "S 0.03 1.79 -1.61", "S 1.57 -0.87 -1.63", "S -1.65 -0.96 1.71", "Mo -1.50 2.65 0.00", "Mo 1.54 -2.63 -0.01", "Mo -3.08 -0.03 0.07", "Mo -1.57 -2.65 0.07", "Mo 3.09 0.00 -0.07", "Mo 1.54 2.68 -0.07"], "next_states_found": [{"higher_by_eV": {"HSE06": 0.01}, "net_spin_μB": 3, "structure": "A site of Mo is empty, and around it S–S is 2.91, 2.94 and 3.05 (×7) Å, against 3.09 and 3.14 Å in the perfect sheet."}, {"higher_by_eV": {"HSE06": 0.08}, "net_spin_μB": 1, "structure": "One S lies 0.07 Å along the normal and 0.90 Å sideways from a site of Mo, with 1 S at 2.01 Å and 2 Mo at 2.39 Å. From it, that site's other neighbours are 4 S at 2.86 (×2) and 2.91 (×2) Å. A site of S is empty, and around it Mo–Mo is 2.99 Å, against 3.09 Å in the perfect sheet. Those two sites are 2.37 Å apart."}]}, {"charge": 0, "method": "HSE06", "net_spin_μB": 0, "structure": "One S lies 0.07 Å along the normal and 0.85 Å sideways from a site of Mo, with 1 S at 2.02 Å and 2 Mo at 2.40 Å. From it, that site's other neighbours are 4 S at 2.87 (×2) and 2.92 (×2) Å. A site of S is empty, and around it Mo–Mo is 2.97 Å, against 3.09 Å in the perfect sheet. Those two sites are 2.37 Å apart.", "Bader_charges_e": ["S -0.24"], "one_electron_levels_in_the_gap_eV": {"HSE06": ["0.06: filled, 56% on S, 44% on Mo", "0.20: filled, 84% on S, 16% on Mo", "1.31: empty, 59% on Mo, 41% on S", "1.40: empty, 66% on Mo, 35% on S", "2.36: empty, 50% on Mo, 50% on S"], "r²SCAN+rVV10 with spin–orbit coupling": ["0.27 (×4): filled", "0.76 (×2): empty", "0.80 (×2): empty", "0.98 (×2): empty"]}, "nearest_atoms": ["S -0.40 0.23 0.17", "S 0.50 -0.29 1.90", "S -1.14 2.50 -1.51", "S -2.74 -0.27 -1.51", "Mo 0.49 -2.00 0.21", "Mo 1.98 0.57 0.21", "S -2.81 -0.28 1.63", "S -1.16 2.57 1.63", "S 1.88 2.33 -1.45", "S -1.08 -2.79 -1.45", "S 1.93 -2.83 -1.45", "S 3.41 -0.26 -1.45", "Mo 0.40 3.36 0.08", "Mo -2.71 -2.03 0.08", "Mo -2.62 3.40 0.02", "Mo -4.25 0.57 0.02", "S -1.17 -2.92 1.66", "S 1.94 2.47 1.66"], "next_states_found": [{"higher_by_eV": {"HSE06": 0.08}, "net_spin_μB": 2, "structure": "A site of Mo is empty, and around it S–S is 2.68, 2.93, 3.06 (×2), 3.08 (×2) and 3.14 (×3) Å, against 3.09 and 3.14 Å in the perfect sheet."}, {"higher_by_eV": {"HSE06": 0.09}, "net_spin_μB": 0, "structure": "A site of Mo is empty, and around it S–S is 2.98, 3.05, 3.07, 3.12 (×2), 3.14, 3.17 (×2) and 3.26 Å, against 3.09 and 3.14 Å in the perfect sheet."}]}, {"charge": -1, "method": "HSE06", "net_spin_μB": 1, "structure": "One S lies 0.11 Å along the normal and 0.93 Å sideways from a site of Mo, with 1 S at 2.03 Å and 2 Mo at 2.38 Å. From it, that site's other neighbours are 4 S at 2.89 (×2) and 2.96 (×2) Å. A site of S is empty, and around it Mo–Mo is 3.15 Å, against 3.09 Å in the perfect sheet. Those two sites are 2.37 Å apart.", "largest_moments_μB": ["Mo 0.45", "Mo 0.45"], "Bader_charges_e": ["S -0.25"], "one_electron_levels_in_the_gap_eV": {"HSE06": ["0.00: up, filled, 51% on S, 49% on Mo", "0.08: up, filled, 64% on Mo, 36% on S", "0.27: up, filled, 82% on S, 18% on Mo", "0.58: up, filled, 61% on Mo, 39% on S", "1.48: up, empty, 57% on Mo, 43% on S", "0.12: down, filled, 56% on S, 44% on Mo", "0.32: down, filled, 87% on S, 13% on Mo", "0.41: down, filled, 65% on Mo, 35% on S", "1.52: down, empty, 52% on Mo, 48% on S", "1.63: down, empty, 63% on Mo, 37% on S"], "r²SCAN+rVV10 with spin–orbit coupling": ["0.38: filled", "0.48 (×2): filled", "0.56: filled", "0.68: filled", "1.01 (×2): empty", "1.05: empty", "1.09: empty", "1.28: empty"]}, "charge_correction_eV": 0.79, "nearest_atoms": ["S -0.37 0.21 -0.03", "S 0.38 -0.22 1.80", "Mo 0.38 -2.03 0.22", "Mo 1.95 0.69 0.22", "S -1.14 2.55 -1.54", "S -2.78 -0.28 -1.54", "S -2.81 -0.26 1.58", "S -1.18 2.56 1.59", "S -1.13 -2.81 -1.47", "S 1.87 2.39 -1.47", "S 1.87 -2.82 -1.43", "S 3.38 -0.21 -1.43", "Mo -4.27 0.59 -0.01", "Mo -2.65 3.40 -0.01", "Mo -2.75 -2.04 0.07", "Mo 0.39 3.40 0.07"], "next_states_found": [{"higher_by_eV": {"HSE06": 0.08}, "net_spin_μB": 5, "structure": "A site of Mo is empty, and around it S–S is 2.96 (×6) and 3.03 (×3) Å, against 3.09 and 3.14 Å in the perfect sheet."}, {"higher_by_eV": {"HSE06": 0.08}, "net_spin_μB": 3, "structure": "A site of Mo is empty, and around it S–S is 2.95 (×4), 3.00, 3.11 (×2) and 3.19 (×2) Å, against 3.09 and 3.14 Å in the perfect sheet."}]}, {"charge": -2, "method": "HSE06", "net_spin_μB": 2, "structure": "One S lies 0.10 Å along the normal and 0.96 Å sideways from a site of Mo, with 1 S at 2.03 Å and 2 Mo at 2.37 Å. From it, that site's other neighbours are 4 S at 2.89 (×2) and 2.95 (×2) Å. A site of S is empty, and around it Mo–Mo is 3.12 Å, against 3.09 Å in the perfect sheet. Those two sites are 2.38 Å apart.", "largest_moments_μB": ["Mo 0.50", "Mo 0.50", "Mo 0.30", "Mo 0.30", "S 0.08", "S 0.08", "S 0.06"], "Bader_charges_e": ["S -0.23"], "one_electron_levels_in_the_gap_eV": {"HSE06": ["0.13: up, filled, 59% on S, 41% on Mo", "0.18: up, filled, 62% on Mo, 38% on S", "0.47: up, filled, 85% on S, 15% on Mo", "0.72: up, filled, 60% on Mo, 40% on S", "0.91: up, filled, 53% on Mo, 47% on S", "0.31: down, filled, 63% on S, 37% on Mo", "0.59: down, filled, 64% on Mo, 36% on S", "0.63: down, filled, 89% on S, 11% on Mo", "1.88 (×2): down, empty, 58% on Mo, 42% on S"], "r²SCAN+rVV10 with spin–orbit coupling": ["0.58: filled", "0.63 (×2): filled", "0.83: filled", "0.87: filled", "0.91: filled", "1.25 (×2): empty", "1.32: empty", "1.55: empty"]}, "charge_correction_eV": 3.17, "nearest_atoms": ["S -0.36 0.21 -0.01", "S 0.40 -0.23 1.82", "Mo 0.40 -2.03 0.23", "Mo 1.96 0.67 0.23", "S -1.15 2.52 -1.55", "S -2.76 -0.26 -1.55", "S -2.80 -0.24 1.59", "S -1.19 2.54 1.59", "S 1.84 2.37 -1.45", "S -1.13 -2.78 -1.45", "S 1.87 -2.82 -1.43", "S 3.38 -0.21 -1.43", "Mo -2.70 3.39 -0.01", "Mo -4.28 0.65 -0.01", "Mo 0.34 3.40 0.07", "Mo -2.77 -2.00 0.07", "S 1.89 2.53 1.68", "S -1.25 -2.90 1.68"], "next_states_found": [{"higher_by_eV": {"HSE06": 0.14}, "net_spin_μB": 2, "structure": "A site of Mo is empty, and around it S–S is 2.98 (×2), 3.11 (×3), 3.19 (×2) and 3.20 (×2) Å, against 3.09 and 3.14 Å in the perfect sheet."}, {"higher_by_eV": {"HSE06": 0.15}, "net_spin_μB": 0, "structure": "A site of Mo is empty, and around it S–S is 3.02 (×2), 3.08, 3.12 (×2) and 3.20 (×4) Å, against 3.09 and 3.14 Å in the perfect sheet. Its moments are opposed (a broken-symmetry state), so this isn't a true gap between multiplets."}]}], "lowest_neutral_shapes_of_the_search": [{"method": "r²SCAN+rVV10, roughly, in the small cell", "above_the_lowest_eV": 0.0, "net_spin_μB": 0, "structure": "A site of Mo is empty, and around it S–S is 3.00, 3.06, 3.08, 3.13, 3.15 (×3), 3.17 and 3.28 Å, against 3.11 and 3.15 Å in the perfect sheet."}, {"method": "r²SCAN+rVV10, roughly, in the small cell", "above_the_lowest_eV": 0.02, "net_spin_μB": 0, "structure": "A site of Mo is empty, and around it S–S is 3.10 (×2), 3.13 (×2) and 3.15 (×5) Å, against 3.11 and 3.15 Å in the perfect sheet."}, {"method": "r²SCAN+rVV10, roughly, in the small cell", "above_the_lowest_eV": 0.05, "net_spin_μB": 0, "structure": "One S lies 0.87 Å sideways from a site of Mo, with 1 S at 2.04 Å and 2 Mo at 2.41 and 2.43 Å. From it, that site's other neighbours are 4 S at 2.87, 2.90 (×2) and 2.92 Å. A site of S is empty, and around it Mo–Mo is 3.03 Å, against 3.11 Å in the perfect sheet. Those two sites are 2.40 Å apart."}, {"method": "r²SCAN+rVV10, roughly, in the small cell", "above_the_lowest_eV": 0.32, "net_spin_μB": 0, "structure": "A site of Mo is empty, and around it S–S is 2.05, 2.80, 2.84, 2.87 (×2), 3.12 (×2), 3.23 and 3.26 Å, against 3.11 and 3.15 Å in the perfect sheet. Of the host's atoms, these have drawn together: S–S from 3.15 to 2.05 Å."}], "run_times": ["r²SCAN+rVV10 single point in our DFT code (48 atoms): 12 s on 4 vCPUs (AMD EPYC).", "r²SCAN+rVV10 rough relaxations of the search, up to eight in turn, in our DFT code, 22 runs (47 atoms): 29 to 1,448 s each on 4 vCPUs (AMD EPYC, Intel Xeon).", "relaxations with a learned potential, and not DFT (47 atoms): 7 s on one shared H100.", "relaxations with the learned potential PET-MAD, and not DFT (47 atoms): 92 s on 16 vCPUs (Intel Xeon).", "r²SCAN+rVV10 single point in our DFT code, 6 runs (107 to 108 atoms): 25 to 193 s each on 16 vCPUs (AMD EPYC, Intel Xeon).", "r²SCAN+rVV10 relaxation in our DFT code, 21 runs (107 atoms): 65 to 357 s each on 16 vCPUs (AMD EPYC, Intel Xeon, Intel Xeon 6975P-C, Intel Xeon Platinum 8488C).", "HSE06 single point in our DFT code (108 atoms): 11 s on one H200.", "HSE06 relaxation in our DFT code, 21 runs (107 atoms): 108 to 1,043 s each on 16 vCPUs (AMD EPYC, AMD EPYC 9755, Intel Xeon).", "HSE06 search for a lower electronic state in our DFT code, 7 runs (107 atoms): 29 to 53 s each on one H100.", "r²SCAN+rVV10 search for a lower electronic state in our DFT code, 7 runs (107 atoms): 167 to 808 s each on 16 vCPUs (AMD EPYC, Intel Xeon).", "screened hybrid single point in our DFT code (108 atoms): 22 s on one H200.", "screened hybrid single point with a search for a lower electronic state in our DFT code, 4 runs (107 atoms): 32 to 90 s each on one H100.", "rev-vdW-DF2 single point in our DFT code (108 atoms): 20 s on 16 vCPUs (AMD EPYC).", "rev-vdW-DF2 relaxation with a search for a lower electronic state in our DFT code, 4 runs (107 atoms): 66 to 320 s each on 16 vCPUs (AMD EPYC, Intel Xeon).", "r²SCAN+rVV10 spin–orbit single point in our DFT code (108 atoms): 13 s on one H200.", "r²SCAN+rVV10 spin–orbit single point with a search for a lower electronic state in our DFT code, 4 runs (107 atoms): 16 to 36 s each on one H100."]}